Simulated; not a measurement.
{"formula": "YVO4", "space_group": "Cmcm", "property": "point defect", "of": {"defect": "V vacancy"}, "method": {"name": "r²SCAN supercell at one k-point, searched from several starting structures in PBEsol, corrected for its size, and set against HSE06's band edges", "program": "VASP 6.6.1, with our DFT code for the band edges and the permittivity, and pydefect 0.10.1 for the correction"}, "notes": ["Charges from +3 to −5 were calculated, in a supercell of 72 atoms whose images lie 9.7 Å apart. There, at one mean-value k-point, away from Γ, VASP relaxed 53 defect structures with PBEsol, and then, with r²SCAN, the best at each charge that the defect held. A relaxation stops, often at its first step in the second functional, once it is predicted to gain under 4 meV more in the first or 8 meV in the second, and that gain is counted. One that runs out of steps may have up to 50 meV left. The size correction (after Kumagai and Oba) uses a static permittivity of 9.8 to 16.8 by axis.", "Only the nearest neighbours are listed, so longer bonds may be left out.", "The remaining notes are on the crystal's structure and ground state.", "In our tests on thirteen oxides of pentavalent V, the gap in r²SCAN was from 13% narrower than the measured one to 30% wider, and more often wider."], "caution": "Some of these results are doubtful; see the notes after them.", "structure": {"cell": {"a": 5.781, "b": 8.639, "c": 7.165}, "sites": [["Y", "4a", 0, 0, 0], ["V", "4c", 0, 0.3648, 0.25], ["O", "8f", 0, 0.2555, 0.0582], ["O", "8g", 0.2452, 0.9757, 0.25]], "relaxed_in": "r²SCAN", "starting_structure": "a calculated one from the Open Quantum Materials Database"}, "values": {"stable_charges": null, "transition_levels": null, "formation_energy_with_fermi_level_at_valence_band_top_eV": null, "formation_energy_with_fermi_level_in_mid_gap_eV": null}, "ground_state": {"method": "r²SCAN", "program": "our DFT code", "energy_above_hull_meV_per_atom": 97, "magnetic_order": "none"}, "notes_on_the_results": {"notes": ["The band edges are HSE06's, by our DFT code, 4.9 eV apart. Aligned by the mean electrostatic potential, HSE06's valence-band top lies 0.68 eV below r²SCAN's, and its conduction-band bottom 0.53 eV above r²SCAN's, whose gap is 3.66 eV with the supercell's settings. Unless it is said below, a deep level stays put while those edges move, so its depth changes by that edge's shift.", "The defect's levels aren't settled, since at a charge of +3, −3 and −5 the whole cell rearranged. Started from the same rearrangement, the perfect supercell gains nothing that matters in PBEsol, so the rearrangement is the defect's own, and reaches too far for this cell.", "The study goes on without counting those runs of the defect, so none of the numbers below is settled. That leaves no calculated state at a charge of +3 and −5, though one there may be stable. It may lie far lower, so any formation energy below may be far too high, and any charge beyond those that were calculated is a guess. As the Fermi level rises through the gap, the defect's charge goes from +2 to +1, then 0, then −2, then −3. (+2/+1) lies 1.87 eV above the valence-band top and 3.01 eV below the conduction-band bottom. (+1/0) lies 2.33 eV above the valence-band top and 2.55 eV below the conduction-band bottom. (0/−2) lies 3.01 eV above the valence-band top and 1.87 eV below the conduction-band bottom. It takes more than one electron at once, but there the charge −1 lies 0.01 eV higher, so near that a negative U isn't shown. (−2/−3) lies 3.89 eV above the valence-band top and 0.98 eV below the conduction-band bottom.", "At a charge of −3, one O atom nearby moves 3.3 Å, into the empty site, and then has 1 O at 1.50 Å. At a charge of −2, with one unpaired electron and 84% of the atoms' spin on two O, one O atom nearby moves 3.3 Å, into the empty site, and then has 1 O at 1.35 Å. At a charge of 0, with one unpaired electron and 80% of the atoms' spin on two O, one O atom nearby moves 1.7 Å, into the empty site, and then has 2 O at 1.32 to 1.38 Å. At a charge of +1, one O atom nearby moves 1.4 Å, into the empty site, and then has 2 O at 1.41 to 1.47 Å, while one other O atom moves 1.4 Å towards the site, and 4 atoms have between them formed 3 O–O bonds of 1.41 to 1.47 Å. At a charge of +2, with one unpaired electron and 97% of the atoms' spin on four O, one O atom nearby moves 1.7 Å, into the empty site, and then has 1 O at 1.30 Å, while one other O atom moves 1.7 Å, and 4 atoms have between them formed 2 O–O bonds of 1.30 Å.", "Formation energy, not settled: 5.91 eV with the Fermi level in mid-gap (1.71 eV at the valence-band top and 1.18 eV at the conduction-band bottom), under the conditions of growth that favour the defect most, with a chemical potential, counted from the element at 0 K, of −6.75 eV for V, in equilibrium with O₂ gas at 1000 K and 1 bar and solid Y₂O₃ from the Materials Project. Under the conditions that favour it least, it costs 3.89 eV more.", "At a charge of +1 the defect can capture an electron from the conduction-band bottom, which frees 2.55 eV. Its luminescence isn't settled, since with the atoms held the charge of 0 didn't stay on the defect, so these numbers are only for information. The atoms then move, by 8.8 amu^½ Å in mass-weighted distance, and give 2.22 eV to phonons, so the emission peaks at 0.33 eV. Of that relaxation, 0.19 eV is the correction for the cell's size, mostly for the ions' polarisation beyond it. The motion and its forces are only those within the cell. By the forces that set off that motion, the phonons' mean energy is 14 meV, and so the Huang–Rhys factor is 160. That makes the band 0.41 eV wide at half its height in the cold, and 0.81 eV at 300 K. The two states' parabolas cross 0.01 eV up, which is the classical barrier to capture without light. Any error in HSE06's gap passes into these energies.", "At a charge of +3, −3 and −5 at least one starting structure didn't settle, or rearranged the whole cell, and is left out. At a charge of −3 or above, the vacancy's holes can bond the anions around it in many ways. So further starting structures brought those anions together, or moved one towards the empty site. The most promising new structures, if any, were also relaxed in r²SCAN, and count where it finds them clearly lower. A still lower one isn't ruled out.", "These further numbers aren't settled. States at a charge of +3, −3 and −5 aren't counted, since the whole cell rearranged. If they are counted, then by r²SCAN's own states, at +3, +2, +1, 0, −1, −2, −3 and −5, (+3/+2) lies 1.21 eV above the valence-band top, (0/−3) lies 1.95 eV below the conduction-band bottom and (−3/−5) lies 1.12 eV below the conduction-band bottom.", "The remaining notes are on the crystal's structure and ground state.", "The crystal lies 97 meV per atom above another structure of this formula, a measured one (COD 9009764) in space group I4_1/amd."], "on_the_method": {"known_error": "This sort of defect wasn't checked systematically, but donors' levels deeper than 0.1 eV were 0.4 eV from measured ones on average, and anion vacancies' 0.6 eV; formation energies were 0.5 eV off for Schottky and Frenkel pairs, nearly all in halides, and a like calculation of neutral oxygen vacancies was 0.8 eV off."}}, "run_times": {"this_property": ["Our DFT code, r²SCAN single point (12 atoms, 48 k-points): 8 s on 4 vCPUs (Intel Xeon).", "Our DFT code, HSE06 single point with band energies (12 atoms, 32 k-points, bands at 1 k-point): 20 s on 16 vCPUs (AMD EPYC).", "Our DFT code, r²SCAN single point with band energies (12 atoms, 120 k-points, bands at 4 k-points): 14 s on 4 vCPUs (Intel Xeon).", "Our DFT code, r²SCAN DFPT Γ-point phonons, permittivity and Born charges with their ground state (12 atoms, 48 k-points, further k-points of its own for the field's response): 18 s on 16 vCPUs (AMD EPYC).", "pydefect, finite-size charge corrections, 62 runs: 2 to 3 s each on 4 vCPUs, summing to 2.5 min.", "Its runs, timed or not, include those on the perfect crystal, and any on an element, but not those behind its hull of competing phases."]}}